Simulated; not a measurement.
{"subject": "Segregation of Ti in place of Ni to the Σ7 (321)[-111] symmetric tilt boundary of NiAl (CsCl type)", "series": ["Guests in place of Ni at the Σ7 (321)[-111] symmetric tilt boundary of NiAl (CsCl type), in which the guest changes", "Ti in place of Ni at the grain boundaries of NiAl (CsCl type), in which the boundary changes"], "method": "Plane-wave PAW r²SCAN, at a cutoff of 480 eV, with no spin–orbit coupling, zero-point energy or entropy. The periodic cell has 204 sites and one guest for every 0.92 nm² of the boundary, 9.1 Å from its images. Its size is fixed, and its second boundary, whose atoms are held, is 13.2 Å away. The learned potential PET-MAD proposed forms at the boundary from 58 starts. r²SCAN relaxed 8 of those forms, mostly the likeliest to be lowest. The perfect crystal, in a cell of 128 sites, was searched likewise. Throughout, the perfect crystal included, the guest replaces one Ni atom. It may prefer another sort of site, which isn't compared here. A guest beside a vacancy wasn't tried, and a large one may lie lower there. Relaxations ran to 0.015 eV/Å, looser than the program's default, on 4 k-points with a Gaussian smearing of 0.25 eV. Each energy is a single point on 24 k-points, at a smearing of 0.15 eV, with a search for lower electronic states, extrapolated to no smearing. In those the program solves a few k-points and interpolates to the rest, which isn't its default, and the search's trials take a coarser mesh. The other cells' meshes are about as dense. The other methods are such single points on r²SCAN's lowest structures, scaled to their own volume of NiAl: PBEsol (360 eV, lengths × 0.9993) and RPBE (360 eV, lengths × 1.0186). Neighbours are an element's atoms up to 1.25 times as far as its nearest. A Bader charge is left out where the program warned that the basins are ill-defined. A segregation energy is a form's energy less that of the guest's lowest form in the perfect crystal, so a negative one means that the boundary binds it. Whether the guest would dissolve or precipitate isn't tested.", "known_errors": "In our tests on 6 cases in conducting compounds, twice the area moved the lowest segregation energy by 0.03 eV on average (3% of the mean size, and at most 0.05 eV), and the change in the work of separation by 0.02 eV on average (2% of the mean size, and at most 0.03 eV). Harder searches on other potentials found a form over 0.05 eV lower, in the bulk or at the boundary, in 1 of 20 random cases, and on the faces in 1 of 20. The wider cells were of NiAl, RuAl and TiN, the searches were in those, ZrN and TaN, and neither had a silicide or an antisite.", "lab_check": "Too few measurements could be compared to pass or fail our segregation energies in conducting compounds. Against the only one, a loosely measured free energy in NiAl, r²SCAN bound the guest too strongly, by 438% of the measured size.", "clean_boundary": {"method": "r²SCAN", "crystal": "CsCl type", "sigma": 7, "disorientation_deg": 38.21, "energy_J_m2": 1.101, "excess_volume_A": 0.23, "work_of_separation_J_m2": 3.0, "roomiest_hole_radius_A": 1.91, "roomiest_hole_radius_in_the_bulk_A": 1.6, "repeat_in_coincidence_cells": 1, "found_by": "A search of 787 trials on interatomic potentials, ranked by the learned PET-MAD, varied the grains' slide, the boundary's number of atoms and its repeat, at the crystal's composition. r²SCAN relaxed the lowest candidates, and this is the lowest of those that ended soundly, or the simplest that ties with it."}, "in_the_perfect_crystal": [{"form": "in place of Ni", "r²SCAN": {"site_without_the_guest": {"neighbours": "8 Al at a mean 2.48 Å and 6 Ni at a mean 2.86 Å", "Voronoi_volume_A3": 11.7}, "guest_to_neighbours_A": {"Al": [2.6, 2.6, 2.6, 2.6, 2.6, 2.6, 2.6, 2.6], "Ni": [2.83, 2.83, 2.83, 2.83, 2.84, 2.84]}, "guest_Voronoi_volume_A3": 12.9, "largest_move_of_the_host_A": 0.12, "guest_Bader_charge_e": 0.86, "guest_Hirshfeld_moment_muB": 0.91}, "PBEsol": {"guest_Hirshfeld_moment_muB": 0.0}, "RPBE": {"guest_Hirshfeld_moment_muB": 0.11}}], "at_the_boundary": [{"form": "in place of Ni, 1.4 Å from the plane (the roomiest site)", "such_places_per_nm2": 3.26, "r²SCAN": {"site_without_the_guest": {"neighbours": "7 Al at a mean 2.55 Å and 5 Ni at a mean 2.90 Å", "Voronoi_volume_A3": 13.3}, "guest_to_neighbours_A": {"Ni": [2.55, 2.64, 2.81, 3.14, 3.14], "Al": [2.57, 2.63, 2.63, 2.72, 2.75, 2.83, 2.84, 3.0]}, "guest_Voronoi_volume_A3": 14.6, "largest_move_of_the_host_A": 0.26, "guest_Hirshfeld_moment_muB": 0.0, "segregation_energy_eV": -1.19}, "PBEsol": {"guest_Hirshfeld_moment_muB": 0.0}, "RPBE": {"guest_Hirshfeld_moment_muB": 0.0}}, {"form": "in place of Ni, 1.2 Å from the plane", "such_places_per_nm2": 3.26, "r²SCAN": {"site_without_the_guest": {"neighbours": "7 Al at a mean 2.50 Å and 6 Ni at a mean 2.92 Å", "Voronoi_volume_A3": 13.0}, "guest_off_that_site_A": 0.41, "guest_to_neighbours_A": {"Al": [2.61, 2.61, 2.61, 2.68, 2.77, 2.81, 2.85, 2.89], "Ni": [2.77, 2.85, 2.85, 2.87, 3.01, 3.23]}, "guest_Voronoi_volume_A3": 14.7, "largest_move_of_the_host_A": 0.66, "guest_Hirshfeld_moment_muB": 0.77, "segregation_energy_eV": -1.04}}, {"form": "in place of Ni, 2.1 Å from the plane", "such_places_per_nm2": 3.26, "r²SCAN": {"site_without_the_guest": {"neighbours": "7 Al at a mean 2.48 Å and 6 Ni at a mean 2.78 Å", "Voronoi_volume_A3": 11.9}, "guest_off_that_site_A": 0.5, "guest_to_neighbours_A": {"Ni": [2.4, 2.52, 2.81, 2.82], "Al": [2.63, 2.65, 2.67, 2.71, 2.8, 2.84, 2.87, 3.23, 3.28]}, "guest_Voronoi_volume_A3": 14.2, "largest_move_of_the_host_A": 0.85, "guest_Bader_charge_e": 1.13, "guest_Hirshfeld_moment_muB": 0.0, "segregation_energy_eV": -0.93}}, {"form": "in place of Ni, 0.5 Å from the plane", "such_places_per_nm2": 3.26, "r²SCAN": {"site_without_the_guest": {"neighbours": "7 Al at a mean 2.48 Å and 6 Ni at a mean 2.80 Å", "Voronoi_volume_A3": 12.1}, "guest_to_neighbours_A": {"Ni": [2.44, 2.55, 2.66, 2.83, 2.94, 2.99], "Al": [2.6, 2.6, 2.62, 2.68, 2.72, 2.73, 2.76]}, "guest_Voronoi_volume_A3": 13.4, "largest_move_of_the_host_A": 0.62, "guest_Bader_charge_e": 1.13, "guest_Hirshfeld_moment_muB": 0.0, "segregation_energy_eV": -0.75}}, {"form": "in place of Ni, 3.5 Å from the plane", "such_places_per_nm2": 3.26, "r²SCAN": {"site_without_the_guest": {"neighbours": "8 Al at a mean 2.49 Å and 6 Ni at a mean 2.87 Å", "Voronoi_volume_A3": 11.8}, "guest_off_that_site_A": 0.38, "guest_to_neighbours_A": {"Ni": [2.52, 2.59, 2.62, 3.07, 3.07, 3.13], "Al": [2.53, 2.56, 2.58, 2.69, 2.71, 2.71, 2.86, 2.87]}, "guest_Voronoi_volume_A3": 13.4, "largest_move_of_the_host_A": 0.69, "guest_Hirshfeld_moment_muB": 0.0, "segregation_energy_eV": -0.27}}, {"form": "in place of Ni, 0.6 Å from the plane", "such_places_per_nm2": 3.26, "r²SCAN": {"site_without_the_guest": {"neighbours": "7 Al at a mean 2.45 Å and 6 Ni at a mean 2.81 Å", "Voronoi_volume_A3": 11.9}, "guest_to_neighbours_A": {"Ni": [2.47, 2.49, 2.77, 2.78, 2.83, 2.92], "Al": [2.5, 2.6, 2.61, 2.61, 2.62, 2.67, 2.78]}, "guest_Voronoi_volume_A3": 12.8, "largest_move_of_the_host_A": 0.61, "guest_Hirshfeld_moment_muB": 0.0, "segregation_energy_eV": -0.22}}, {"form": "in place of Ni, 1.2 Å from the plane (the tightest site)", "such_places_per_nm2": 3.26, "r²SCAN": {"site_without_the_guest": {"neighbours": "7 Al at a mean 2.41 Å and 5 Ni at a mean 2.71 Å", "Voronoi_volume_A3": 11.2}, "guest_off_that_site_A": 0.6, "guest_to_neighbours_A": {"Al": [2.48, 2.54, 2.54, 2.6, 2.67, 2.77, 2.8, 3.0], "Ni": [2.49, 2.5, 2.85, 2.91, 3.01]}, "guest_Voronoi_volume_A3": 13.2, "largest_move_of_the_host_A": 1.1, "guest_Bader_charge_e": 0.98, "guest_Hirshfeld_moment_muB": 0.0, "segregation_energy_eV": 0.21}}], "lowest_form": {"segregation_energy_eV": {"r²SCAN": -1.19, "PBEsol": -1.13, "RPBE": -1.01}, "agreement": "The methods agree on the sign. In r²SCAN, PBEsol and RPBE the boundary binds the guest. They span 0.18 eV, or 15% of the largest."}, "cohesion": {"method": "The cell is parted at the weakest cut that was found for the clean boundary (others may be as weak) by 13 Å of vacuum, with a dipole correction, and relaxed. The change in the work of separation is the guest's energy on the faces less that in its lowest form at the boundary (Rice and Wang's measure), so a positive one strengthens it and a negative one embrittles it. This is ideal brittle parting, with no plasticity, and it matters only as far as the guest gathers there. r²SCAN relaxed 3 of the potential's forms on the faces.", "lab_check": "Too few measurements could be compared to pass or fail our changes to cohesion in conducting compounds. r²SCAN had the right sign for 0 of 2 guests that mechanical tests find to strengthen NiAl's boundaries, or for 2 of 2 with the guest left where the cut finds it. No other compound was checked.", "with_the_guest_in_its_lowest_form_on_or_just_under_either_face": {"form": "in place of Ni, 0.3 Å beneath the outermost plane of a face that ends in Al and Ni", "r²SCAN": {"site_without_the_guest": {"neighbours": "6 Al at a mean 2.44 Å and 4 Ni at a mean 2.77 Å"}, "guest_off_that_site_A": 0.59, "guest_to_neighbours_A": {"Al": [2.65, 2.66, 2.66, 2.69, 2.81, 2.83], "Ni": [2.66, 2.85, 3.16, 3.18]}, "largest_move_of_the_host_A": 0.26, "guest_Bader_charge_e": 0.92, "guest_Hirshfeld_moment_muB": 1.09, "change_in_work_function_eV": -0.13, "segregation_energy_eV": -0.99}, "PBEsol": {"guest_Hirshfeld_moment_muB": 0.0}, "RPBE": {"guest_Hirshfeld_moment_muB": 0.57}, "change_in_work_of_separation_eV_per_guest": {"r²SCAN": 0.2, "PBEsol": 0.26, "RPBE": 0.26}, "at_this_coverage": {"r²SCAN": {"J_m2": 0.03, "percent_of_the_clean_work": 1.2}}, "agreement": "The methods agree on the sign. In r²SCAN, PBEsol and RPBE it raises the work of separation of the boundary. They span 0.06 eV, or 23% of the largest."}, "with_the_guest_left_where_that_cut_finds_it": {"form": "in place of Ni, 1.1 Å beneath the outermost plane of a face that ends in Al and Ni, though open to the vacuum", "r²SCAN": {"site_without_the_guest": {"neighbours": "7 Al at a mean 2.49 Å and 5 Ni at a mean 2.85 Å", "Voronoi_volume_A3": 14.0}, "guest_off_that_site_A": 0.4, "guest_to_neighbours_A": {"Ni": [2.5, 2.7, 3.02, 3.08, 3.12], "Al": [2.59, 2.63, 2.67, 2.67, 2.71, 2.75, 2.84]}, "largest_move_of_the_host_A": 0.4, "guest_Bader_charge_e": 1.0, "guest_Hirshfeld_moment_muB": 0.38, "change_in_work_function_eV": 0.01, "segregation_energy_eV": -0.83}, "PBEsol": {"guest_Hirshfeld_moment_muB": 0.0}, "RPBE": {"guest_Hirshfeld_moment_muB": 0.0}, "change_in_work_of_separation_eV_per_guest": {"r²SCAN": 0.35, "PBEsol": 0.34, "RPBE": 0.3}, "at_this_coverage": {"r²SCAN": {"J_m2": 0.06, "percent_of_the_clean_work": 2.0}}, "agreement": "The methods agree on the sign. In r²SCAN, PBEsol and RPBE it raises the work of this parting, which isn't the easiest. They span 0.05 eV, or 14% of the largest."}}, "structure": {"about": "The lowest form at the boundary, relaxed in r²SCAN, in Å, from the guest outwards. The boundary is normal to z.", "cell": [[8.267, -6.186, 0.0], [6.614, 6.186, 0.0], [0.0, 0.0, 26.488]], "atoms": "Ti 0.00 0.00 0.00; Ni 1.41 2.12 -0.04; Al -1.13 2.30 -0.04; Al 2.60 -0.10 -0.36; Al -1.11 -2.11 1.11; Ni 1.44 -1.98 0.99; Al 0.63 -2.26 -1.38; Al -2.73 -0.07 -0.33; Ni -0.13 1.89 2.07; Al 0.51 1.74 -2.18; Al 0.69 -0.39 2.72; Al -1.01 -0.48 -2.79; Ni -1.85 -2.19 -1.29; Ni 1.48 -0.47 -2.73; Ni -1.78 -0.38 2.69; Ni -1.99 1.65 -2.11; Al 2.34 1.90 2.11; Al -2.59 1.91 2.10; Ni -0.21 -3.99 -0.01; Ni 2.96 1.74 -2.14; Ni 3.09 -2.27 -1.38; Ni 3.17 -0.37 2.69; Ni -3.57 2.21 -0.03; Ni -3.53 -2.06 1.06; Ni -0.19 4.04 -1.33; Al 0.60 4.13 1.03; Al 3.92 2.16 -0.01; Al 3.91 -2.03 1.04; Ni -0.27 -2.70 -3.63; Ni -3.47 -0.51 -2.87; Al -0.88 -2.56 3.70; Ni -0.30 1.28 -4.39; Al -0.93 1.39 4.31; Al 2.25 -4.06 -0.01; Ni 1.66 -2.53 3.58; Ni -1.84 4.21 1.09; Ni 1.53 1.38 4.30; Al 0.71 -4.27 2.13; Al 3.92 -0.47 -2.84; Ni 4.96 0.04 0.38; Al -4.36 -2.12 -1.27; Al -4.27 -0.34 2.63; Al 2.23 -2.69 -3.63; Ni -1.78 -4.23 2.16; Al 2.20 1.28 -4.39; Ni -5.08 -0.04 0.20; Al -2.73 4.14 -1.24; Al -1.09 3.49 -3.59; Al -1.12 -4.54 -2.11; Ni -0.06 -0.78 5.08; Ni 1.31 -4.49 -2.17; Al -4.43 1.64 -2.12; Al 0.78 3.63 3.64; Al 0.59 -0.92 -5.10; Ni 1.41 3.54 -3.58; Al -2.72 -2.70 -3.59; Al -2.75 1.28 -4.39; Ni -1.65 3.65 3.59; Ni -3.31 -2.52 3.58; Ni -1.87 -0.94 -5.13; Ni -3.42 1.37 4.28; Al 2.41 -0.78 5.07; Al -2.55 -0.78 5.06; Ni -5.07 1.96 2.13; Al 4.09 -2.55 3.66; Ni 3.05 -0.93 -5.15; Al 4.01 1.39 4.33; Ni -3.54 3.51 -3.54; Al 5.65 -0.35 2.71; Ni -0.12 -4.81 4.31; Ni 4.68 1.27 -4.36; Al 0.76 -3.00 5.85; Al 0.55 -4.91 -4.42; Al -5.99 -0.46 -2.82; Al 0.57 3.04 -5.90; Ni -0.09 3.19 5.87; Al 0.74 0.98 6.61; Al -1.09 -3.16 -5.91; Al -4.37 -0.92 -5.13; Al -1.08 0.83 -6.67; Ni 1.40 -3.13 -5.91; Ni -1.75 -3.00 5.90; Ni 1.40 0.84 -6.67; Ni -1.75 0.98 6.58; Ni -1.91 3.04 -5.90; Ni -5.25 1.28 -4.37; Ni 6.44 -0.49 -2.87; Al 2.40 3.19 5.84; Ni 4.91 -0.79 5.08; Al -2.56 3.18 5.84; Ni -5.01 -0.78 5.04; Ni -6.75 -0.39 2.71; Al 7.28 -0.06 -0.34; Ni 3.05 3.04 -5.88; Ni 3.22 -3.00 5.88; Ni -0.24 5.24 -5.15; Ni 3.22 0.98 6.60; Al -5.90 1.39 4.31; Al -0.89 5.40 5.07; Ni -0.25 -1.38 -7.38; Al -0.91 -1.21 7.39; Al 5.54 -0.94 -5.13; Ni -3.56 0.84 -6.67; Ni 1.56 -1.23 7.38; Al 3.88 -3.14 -5.89; Al 3.88 0.84 -6.66; Al 2.21 -1.37 -7.43; Al -4.22 0.97 6.60; Al -2.75 -1.37 -7.43; Ni -3.40 -1.23 7.37; Al 4.05 -1.22 7.38; Ni 1.56 -5.21 6.58; Ni -0.25 -5.36 -6.69; Ni -0.29 2.59 -8.22; Al -0.94 2.75 8.15; Ni 1.53 2.77 8.12; Al 5.70 0.98 6.62; Ni -0.12 -3.42 8.14; Al 2.20 2.59 -8.19; Ni 4.71 -1.38 -7.40; Al 0.74 4.97 7.37; Al -1.10 4.81 -7.44; Ni -0.05 0.56 8.92; Al 0.54 -3.60 -8.20; Al 0.60 0.41 -8.95; Al -2.76 2.59 -8.19; Al -6.04 0.84 -6.66; Ni -1.74 4.96 7.37; Ni -5.22 -1.37 -7.39; Al 2.37 -3.44 8.15; Ni -1.87 0.44 -8.97; Ni -1.95 -3.60 -8.23; Al 2.41 0.55 8.86; Al -2.59 -3.44 8.16; Al -2.54 0.54 8.86; Ni -3.42 2.76 8.12; Ni 3.01 -3.59 -8.22; Ni 3.09 0.44 -8.97; Al 0.73 -1.66 9.66; Al -1.14 -1.83 -9.61; Ni 1.30 -1.87 -9.67; Al -4.36 0.41 -8.95; Ni -1.74 -1.70 9.71; Ni 4.91 0.56 8.91; Ni -5.01 0.56 8.90; Ni 3.21 -1.70 9.70; Al 3.82 -1.83 -9.61; Ni -3.66 -1.87 -9.67; Al 0.76 -5.64 8.86; Al 5.55 0.41 -8.95; Al 0.52 4.35 -9.61; Al -4.23 -1.66 9.66; Ni -0.09 4.49 9.69; Al 0.69 2.30 10.48; Ni -2.01 4.31 -9.68; Ni -1.83 2.33 10.42; Ni 1.43 2.19 -10.55; Al -1.04 2.15 -10.66; Al -2.57 4.52 9.66; Ni -0.24 -0.16 -11.12; Ni 3.13 2.33 10.43; Al -0.88 0.18 11.14; Ni 1.48 -3.86 10.43; Al -0.96 -3.89 10.49; Ni 1.66 0.12 11.11; Ni -0.22 -3.99 -10.55; Ni -6.83 0.45 -8.97; Ni -3.53 2.19 -10.55; Al 2.24 -0.11 -11.12; Al -2.72 -0.11 -11.12; Al -4.27 2.29 10.48; Al 3.92 2.15 -10.66; Ni -3.30 0.12 11.10; Al 2.26 -4.04 -10.66; Al 4.08 0.17 11.14; Ni 4.72 -0.16 -11.12; Ni -0.14 -2.12 11.92; Ni -5.21 -0.16 -11.12; Al 2.35 -2.22 11.99; Al -2.62 -2.22 11.99; Al -0.97 -2.33 -12.23; Ni 1.46 -2.30 -12.19; Al -5.84 0.17 11.13; Al -0.96 3.97 11.99; Ni 1.51 4.06 11.92; Al 0.68 3.85 -12.23; Ni -3.50 -2.30 -12.19; Ni 6.62 0.12 11.10; Ni -1.84 3.88 -12.19; Ni 4.82 -2.12 11.92; Al 3.99 -2.33 -12.23; Al 0.71 -0.29 13.22; Al 7.20 -0.11 -11.12; Ni -0.30 1.86 -13.11; Al 2.27 1.93 12.92; Al -2.69 1.93 12.92; Ni -1.78 -0.34 13.23; Ni 3.18 -0.34 13.23; Al 0.62 -4.26 12.92; Al -4.26 -0.29 13.22; Ni 4.66 1.86 -13.11; Ni -5.26 1.86 -13.11; Al 5.67 -0.29 13.22; Ni -6.74 -0.34 13.23"}, "run_times": ["relaxations with the learned potential PET-MAD, which propose the guest's sites, 3 runs (128 to 204 atoms): 52 to 361 s each on 16 vCPUs (AMD EPYC, Intel Xeon).", "r²SCAN relaxation, 3 runs (128 atoms): 86 to 477 s each on 8 vCPUs (AMD EPYC).", "r²SCAN single point, with a search for lower electronic states, in the DFT code, 5 runs (128 to 204 atoms): 30 to 73 s each on one H200.", "PBEsol stresses of the perfect crystal, for its lattice, in the DFT code (2 atoms): 5 s on 16 vCPUs (AMD EPYC).", "PBEsol single point, with a search for lower electronic states, in the DFT code, 3 runs (128 to 204 atoms): 24 to 28 s each on one H200.", "PBEsol single point, with a search for lower electronic states, in the DFT code, 2 runs (128 to 204 atoms): 56 to 475 s each on 16 vCPUs (AMD EPYC, Intel Xeon).", "RPBE stresses of the perfect crystal, for its lattice, in the DFT code (2 atoms): 7 s on 16 vCPUs (AMD EPYC).", "RPBE single point, with a search for lower electronic states, in the DFT code, 3 runs (128 to 204 atoms): 29 to 34 s each on one H200.", "RPBE single point, with a search for lower electronic states, in the DFT code, 2 runs (128 to 204 atoms): 88 to 991 s each on 16 vCPUs (AMD EPYC, Intel Xeon).", "r²SCAN relaxation, 2 runs (204 atoms): 14 s each on one H200.", "r²SCAN relaxation, 19 runs (204 atoms): 150 to 672 s each on 16 vCPUs (AMD EPYC, Intel Xeon, Intel Xeon 6975P-C).", "r²SCAN single point, with a search for lower electronic states, in the DFT code, 6 runs (204 atoms): 1,193 to 3,572 s each on 16 vCPUs (AMD EPYC, Intel Xeon).", "r²SCAN single point, with a search for lower electronic states, in the DFT code, in which at least one calculation stopped for want of memory (204 atoms): 1,307 s on 16 vCPUs (Intel Xeon).", "r²SCAN single point, with a search for lower electronic states, in the DFT code (204 atoms): 3,079 s on 32 vCPUs (Intel Xeon).", "r²SCAN relaxation, 4 runs (204 atoms): 18 to 30 s each on one H100.", "r²SCAN single point, with a search for lower electronic states, in the DFT code, 6 runs (204 atoms): 45 to 129 s each on one H100.", "PBEsol single point, with a search for lower electronic states, in the DFT code, 2 runs (204 atoms): 36 to 59 s each on one H100.", "RPBE single point, with a search for lower electronic states, in the DFT code, 2 runs (204 atoms): 43 to 47 s each on one H100."]}